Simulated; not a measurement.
{"material": "amorphous SiO₂/largely crystalline HfO₂ with an oxide layer of 50% B and 50% Zr", "family": "dipole layers between amorphous silica and largely crystalline hafnia", "design": {"dopant": "B", "codopant": "Zr", "share": 50}, "added_cations_1e14_per_cm2": {"B": 3.63, "Zr": 3.63}, "method": "Learned potentials made this structure. NEP89 quenched the two films, and PET-MAD relaxed them, and then, with every mass set to 25 u, melted the middle of the stack at 5000 K, held it at 3200 K for 4.5 ps, cooled it to 1400 K in 9 ps and then to 100 K, and relaxed it. r²SCAN at 500 eV (PAW, Γ point, dipole correction) then relaxed it for up to 12 steps, towards 0.12 eV/Å. Atoms tagged 0 stayed where the potentials put them, and those tagged 2 moved as one body. The undoped stacks' and crystalline oxides' values were calculated beforehand in the DFT code, with the same PAW files. A threshold shift is the vacuum step of a blank, which is the same stack with a layer of HfO₂, less this stack's.", "check_against_measurements": "This method missed its check: for six elements, differences between mean shifts were 0.32 V off, where 0.25 was allowed and predicting no change gives 0.44. That supports a large change's direction, and not its size. The other quantities are unchecked. No measured shift was compared for B. No measured shift was compared for Zr.", "limits": "There is no silicon channel, gate metal or fixed charge, and the layer was put at the interface by hand. The potentials have no explicit long-range electrostatics. PET-MAD's energies favour large dipoles more than r²SCAN's do, so it probably exaggerates differences between layers. The slab's free faces can set its gap. The melt's height is fixed by an assumed volume for each oxide, which the added thickness mostly repeats.", "note": "This is one small glass. Its step scatters from glass to glass by 0.6 to 1.2 V, depending on the layer, so only the mean of many is a prediction. A state's shares are as the DFT code divides it among the atoms, and another division would give other shares.", "zero_of_the_shifts": "The blank only adds HfO₂ to HfO₂, which should shift nothing, yet its vacuum step lies 0.26 ± 0.05 V from that of the stack with no layer, for an unknown cause. So the zero of these shifts is unsure by about that much, and those from the blank were mostly more negative than the measured ones. This layer's mean shift is negative from the blank and positive from the stack with no layer, so the calculation doesn't show which way it moves a threshold.", "threshold_shift_of_all_cells_V": {"mean": -0.126, "standard_error": 0.064, "cells": 127, "mean_from_the_stack_with_no_layer": 0.138}, "r2SCAN": {"vacuum_step_hafnia_less_silica_eV": -0.353, "slab_gap_eV": 3.513, "highest_filled_state_shares": {"Si": 0.0, "O": 0.94, "Hf": 0.06, "B": 0.0, "Zr": 0.0}, "lowest_empty_state_shares": {"Si": 0.01, "O": 0.34, "Hf": 0.09, "B": 0.0, "Zr": 0.56}, "threshold_shift_V": -1.789, "largest_force_left_eV_per_angstrom": 0.523, "dopants": {"B": {"effective_coordination_number": 2.97, "oxygen_bond_angstrom": 1.368, "share_of_its_oxygens_on_Si": 0.36, "share_of_its_oxygens_on_Hf": 0.55}, "Zr": {"effective_coordination_number": 4.94, "oxygen_bond_angstrom": 2.063, "share_of_its_oxygens_on_Si": 0.35, "share_of_its_oxygens_on_Hf": 0.65}}, "Si_O_Si_bridges": 41, "oxygens_on_one_Si": 14, "O_O_bonds": 0}, "structure_from_the_learned_potentials": {"cell_angstrom": [10.5, 10.5, 29.0], "elements": "Si Si O O O Si O Si Si O O Si O O Si O O O O O O Si O O Si Si Si Si O O O Si O O O O Si O Si O O O O O Si O O O Si O O Si O Si O O Si O O O Si O Si O O O O O Si O Si O Hf O Hf O O O O O O O O O Hf Hf Hf Hf O O O O O O O Hf Hf Hf O O O O O Hf Hf O O O O Hf O Hf O O O Hf O Hf Hf O Hf O O Hf O O O O Hf Hf Hf O Hf O O O O O Hf O Hf O O O O O O O O O B O O Zr O Zr O Zr B O O B B Zr O O", "tags": "1101001110111000010010110100001001100010000000110111110001011111001110111111111111212121212221121122212222212222121221221212122121211121211112221111111111111111111111", "positions_angstrom": [[9.045, 6.263, 11.8], [5.717, 7.546, 9.566], [6.332, 1.3, 5.259], [1.961, 5.934, 12.624], [5.314, 8.679, 8.466], [4.929, 1.329, 6.113], [4.788, 1.852, 11.256], [7.533, 3.889, 10.538], [10.204, 0.132, 14.252], [9.841, 3.925, 6.986], [8.112, 2.61, 11.403], [8.899, 1.233, 11.739], [1.128, 3.587, 11.551], [1.359, 10.039, 5.506], [8.41, 9.022, 7.453], [3.289, 8.158, 5.686], [5.456, 6.79, 6.482], [7.862, 5.286, 11.291], [3.045, 9.826, 7.699], [9.927, 9.384, 7.024], [4.507, 6.607, 10.089], [8.284, 3.799, 7.448], [2.339, 1.57, 10.342], [0.598, 9.425, 13.707], [10.483, 0.13, 6.151], [8.645, 8.715, 16.069], [7.74, 1.018, 6.033], [6.879, 6.454, 7.177], [4.402, 2.863, 6.193], [0.426, 1.409, 7.021], [10.341, 1.323, 11.025], [3.821, 6.833, 6.465], [3.861, 0.31, 5.422], [3.91, 5.832, 14.421], [9.118, 1.009, 13.365], [8.003, 7.577, 6.848], [0.567, 2.962, 7.412], [3.082, 6.84, 7.943], [0.959, 2.365, 10.474], [7.867, 2.301, 7.02], [8.279, 9.181, 9.045], [9.19, 0.723, 5.28], [6.716, 6.516, 8.796], [3.444, 5.372, 5.838], [4.472, 10.071, 8.472], [1.948, 3.514, 6.838], [7.806, 3.686, 14.454], [4.145, 10.26, 10.04], [2.856, 9.693, 6.068], [1.51, 0.889, 17.666], [4.879, 3.719, 12.677], [3.462, 5.808, 9.125], [6.445, 8.333, 10.781], [8.222, 5.304, 14.54], [8.104, 3.951, 9.04], [0.556, 2.949, 9.03], [3.469, 4.04, 6.788], [3.995, 10.107, 17.979], [7.447, 10.14, 6.815], [8.094, 8.379, 17.557], [2.655, 6.716, 13.826], [3.109, 0.254, 12.526], [1.323, 5.184, 11.342], [10.397, 5.845, 11.045], [3.98, 4.497, 8.293], [5.157, 0.792, 7.646], [2.23, 5.396, 10.041], [8.093, 10.404, 11.289], [3.56, 0.833, 11.1], [7.414, 4.981, 6.752], [7.96, 8.94, 10.623], [8.839, 7.829, 11.42], [5.768, 3.955, 18.156], [9.224, 1.974, 19.904], [7.322, 1.428, 19.486], [2.343, 0.169, 19.91], [0.027, 9.981, 19.022], [3.343, 8.159, 13.635], [6.687, 5.875, 14.292], [7.054, 0.738, 17.352], [2.528, 8.262, 20.071], [7.68, 3.145, 17.595], [2.315, 9.652, 23.732], [4.073, 5.063, 18.468], [2.313, 2.968, 22.207], [2.158, 9.285, 18.311], [5.812, 8.217, 22.212], [9.408, 4.302, 17.522], [4.063, 6.814, 21.726], [5.893, 0.195, 19.933], [9.315, 9.648, 23.737], [7.563, 9.336, 21.92], [2.312, 1.592, 23.679], [0.713, 5.587, 17.802], [9.273, 5.957, 18.935], [4.065, 0.303, 23.304], [2.629, 10.106, 14.314], [7.988, 1.828, 15.927], [2.314, 6.842, 23.682], [0.564, 9.335, 21.917], [0.566, 6.814, 21.726], [0.444, 3.136, 18.368], [0.563, 4.085, 21.914], [5.813, 2.969, 22.207], [7.564, 0.301, 23.305], [2.311, 4.4, 23.733], [7.562, 6.816, 21.726], [2.417, 2.681, 20.004], [4.062, 1.564, 21.723], [7.564, 5.552, 23.306], [0.566, 1.564, 21.721], [9.314, 2.968, 22.206], [6.79, 5.55, 18.605], [5.815, 4.397, 23.736], [5.705, 7.768, 19.949], [4.063, 5.552, 23.308], [7.565, 1.564, 21.722], [7.482, 7.275, 19.208], [0.564, 5.551, 23.305], [9.314, 6.839, 23.68], [0.68, 1.401, 19.572], [4.064, 4.086, 21.919], [2.298, 5.576, 20.166], [9.314, 8.218, 22.211], [5.168, 7.146, 16.421], [4.067, 9.338, 21.916], [9.314, 1.588, 23.675], [10.07, 7.93, 15.823], [2.315, 8.218, 22.21], [4.111, 1.035, 19.642], [0.564, 0.303, 23.303], [9.053, 8.392, 20.073], [2.118, 4.281, 18.81], [3.226, 1.244, 15.536], [5.813, 9.646, 23.741], [1.638, 6.836, 15.154], [9.314, 4.398, 23.734], [3.002, 7.341, 17.802], [4.941, 0.678, 16.498], [9.835, 2.739, 16.135], [3.808, 6.833, 19.67], [5.815, 1.586, 23.674], [7.564, 4.086, 21.917], [5.811, 6.837, 23.682], [2.414, 4.017, 16.664], [5.139, 4.398, 16.266], [5.934, 3.738, 10.536], [0.931, 1.13, 14.638], [6.016, 2.892, 19.957], [0.332, 7.786, 18.6], [10.476, 6.465, 18.529], [4.735, 9.695, 15.106], [1.708, 9.036, 16.113], [5.728, 3.965, 14.425], [7.461, 8.434, 15.003], [3.542, 5.864, 16.512], [9.146, 10.348, 15.595], [1.451, 2.233, 16.299], [0.928, 7.992, 15.663], [9.177, 5.96, 13.401], [8.86, 5.444, 16.01], [10.067, 8.755, 19.268], [5.174, 3.118, 11.495], [5.546, 7.815, 14.743], [4.572, 2.158, 17.957], [6.085, 1.996, 15.22]]}, "structure_after_r2SCAN": {"cell_angstrom": [10.5, 10.5, 29.0], "elements": "Si Si O O O Si O Si Si O O Si O O Si O O O O O O Si O O Si Si Si Si O O O Si O O O O Si O Si O O O O O Si O O O Si O O Si O Si O O Si O O O Si O Si O O O O O Si O Si O Hf O Hf O O O O O O O O O Hf Hf Hf Hf O O O O O O O Hf Hf Hf O O O O O Hf Hf O O O O Hf O Hf O O O Hf O Hf Hf O Hf O O Hf O O O O Hf Hf Hf O Hf O O O O O Hf O Hf O O O O O O O O O B O O Zr O Zr O Zr B O O B B Zr O O", "tags": "1101001110111000010010110100001001100010000000110111110001011111001110111111111111212121212221121122212222212222121221221212122121211121211112221111111111111111111111", "positions_angstrom": [[9.22, 6.407, 11.785], [5.73, 7.557, 9.573], [6.332, 1.3, 5.259], [2.14, 5.876, 12.625], [5.314, 8.679, 8.466], [4.929, 1.329, 6.113], [4.668, 2.254, 10.72], [7.556, 4.032, 10.546], [10.278, 0.325, 14.127], [9.841, 3.925, 6.986], [7.945, 2.678, 11.408], [8.782, 1.33, 11.739], [1.054, 3.649, 11.538], [1.359, 10.039, 5.506], [8.41, 9.022, 7.453], [3.289, 8.158, 5.686], [5.456, 6.79, 6.482], [8.119, 5.37, 11.24], [3.045, 9.826, 7.699], [9.927, 9.384, 7.024], [4.501, 6.645, 10.09], [8.284, 3.799, 7.448], [2.2, 1.507, 10.338], [0.633, 9.669, 13.469], [10.483, 0.13, 6.151], [8.847, 8.848, 15.915], [7.74, 1.018, 6.033], [6.879, 6.454, 7.177], [4.402, 2.863, 6.193], [0.426, 1.409, 7.021], [10.213, 1.426, 11.024], [3.821, 6.833, 6.465], [3.861, 0.31, 5.422], [4.15, 6.388, 14.213], [9.043, 1.162, 13.37], [8.003, 7.577, 6.848], [0.567, 2.962, 7.412], [3.082, 6.84, 7.943], [0.891, 2.4, 10.491], [7.867, 2.301, 7.02], [8.279, 9.181, 9.045], [9.19, 0.723, 5.28], [6.716, 6.516, 8.796], [3.444, 5.372, 5.838], [4.472, 10.071, 8.472], [1.948, 3.514, 6.838], [7.983, 3.8, 14.333], [4.2, 10.368, 10.024], [2.856, 9.693, 6.068], [1.626, 1.185, 17.434], [4.761, 3.688, 12.64], [3.49, 5.814, 9.121], [6.47, 8.335, 10.786], [8.367, 5.416, 14.457], [8.104, 3.951, 9.04], [0.556, 2.949, 9.03], [3.469, 4.04, 6.788], [4.097, 10.352, 17.773], [7.447, 10.14, 6.815], [8.295, 8.465, 17.38], [2.753, 7.01, 13.594], [3.414, 0.652, 12.498], [1.405, 5.223, 11.346], [10.6, 6.094, 11.039], [3.98, 4.497, 8.293], [5.157, 0.792, 7.646], [2.295, 5.316, 10.029], [8.01, 10.478, 11.288], [3.613, 1.05, 10.961], [7.414, 4.981, 6.752], [7.96, 9.0, 10.629], [8.896, 7.957, 11.442], [5.872, 4.161, 17.892], [9.301, 2.358, 19.632], [7.412, 1.664, 19.219], [2.423, 0.453, 19.674], [0.07, 10.284, 18.755], [3.068, 8.489, 13.154], [6.853, 5.974, 14.108], [7.143, 0.819, 17.094], [2.662, 8.547, 19.806], [7.706, 3.192, 17.373], [2.436, 9.945, 23.463], [4.269, 5.344, 18.231], [2.434, 3.261, 21.937], [2.249, 9.568, 18.082], [5.933, 8.51, 21.943], [9.325, 4.514, 17.54], [4.184, 7.107, 21.457], [5.983, 0.461, 19.734], [9.435, 9.941, 23.467], [7.683, 9.629, 21.65], [2.433, 1.885, 23.41], [0.862, 5.87, 17.544], [9.562, 6.172, 18.912], [4.186, 0.596, 23.034], [2.678, 10.317, 14.101], [8.132, 1.941, 15.728], [2.434, 7.136, 23.412], [0.684, 9.628, 21.647], [0.687, 7.108, 21.456], [0.56, 3.441, 18.185], [0.684, 4.379, 21.644], [5.934, 3.262, 21.937], [7.685, 0.594, 23.036], [2.432, 4.694, 23.464], [7.682, 7.109, 21.456], [2.556, 2.959, 19.733], [4.183, 1.858, 21.453], [7.684, 5.845, 23.036], [0.686, 1.857, 21.451], [9.434, 3.261, 21.937], [7.274, 5.538, 18.321], [5.935, 4.69, 23.466], [5.88, 7.885, 19.633], [4.184, 5.845, 23.038], [7.685, 1.857, 21.452], [7.691, 7.377, 19.045], [0.685, 5.844, 23.035], [9.434, 7.132, 23.41], [0.77, 1.695, 19.324], [4.184, 4.379, 21.649], [2.443, 5.856, 19.903], [9.434, 8.511, 21.941], [5.478, 7.228, 16.349], [4.187, 9.631, 21.646], [9.434, 1.881, 23.406], [10.234, 8.027, 15.625], [2.435, 8.512, 21.94], [4.209, 1.311, 19.398], [0.685, 0.596, 23.033], [9.16, 8.66, 19.819], [2.239, 4.567, 18.548], [3.328, 1.417, 15.346], [5.934, 9.939, 23.471], [1.836, 7.05, 15.0], [9.435, 4.692, 23.464], [3.156, 7.615, 17.518], [5.042, 0.815, 16.242], [9.918, 2.905, 16.041], [3.935, 7.114, 19.404], [5.935, 1.879, 23.404], [7.685, 4.379, 21.647], [5.931, 7.13, 23.412], [2.577, 4.276, 16.43], [5.236, 4.558, 15.977], [5.96, 4.168, 10.64], [0.988, 1.364, 14.437], [6.092, 3.143, 19.708], [0.466, 8.071, 18.372], [10.683, 6.718, 18.339], [4.769, 9.72, 14.93], [1.776, 9.271, 15.913], [5.897, 4.024, 14.222], [7.692, 8.594, 14.818], [3.675, 6.129, 16.267], [9.343, 10.474, 15.52], [1.524, 2.521, 16.073], [1.079, 8.161, 15.505], [9.383, 6.067, 13.37], [8.904, 5.595, 15.958], [10.164, 9.036, 19.002], [5.1, 3.364, 11.358], [5.798, 7.928, 14.668], [4.765, 2.369, 17.68], [6.225, 2.089, 14.949]]}, "run_times": ["melt and quench of 2 cells with the learned potential PET-MAD, 64 runs (166 atoms): 2,030 to 6,661 s each on 4 vCPUs (AMD EPYC, Intel Xeon).", "r²SCAN relaxation, 127 runs (166 atoms): 93 to 760 s each on 16 vCPUs (AMD EPYC, Intel Xeon).", "HSE06 single point, 4 runs (166 atoms): 392 to 608 s each on 16 vCPUs (AMD EPYC)."]}